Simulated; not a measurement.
{"formula": "Zr6PtAs2", "space_group": "P-62m", "property": "Bader charges", "method": {"name": "r²SCAN, with Bader's analysis of the density", "program": "our DFT code", "known_error": "In our tests on over 100 crystals, our DFT code's and VASP's mean charges of an element differed by 0.01 e in the median, and by about 0.3 e at most, in perchlorates, where our DFT code's match a calculation with all the electrons."}, "notes": ["Sites are numbered by element in the order of the structure's list, and are given only where an element's atoms differ by 0.05 e or more.", "A Bader charge is not an oxidation state: in a salt it's usually smaller, and in an alloy it also counts how the atoms share the space.", "Our own script averages the atoms' charges, and gives any maximum of the density on a bond between two like atoms of a non-metal or metalloid to those atoms.", "Electrons between the atoms, as in an electride, count as an atom's unless the density has a maximum there.", "The values leave out spin–orbit coupling."], "structure": {"cell": {"a": 7.557, "c": 3.677}, "sites": [["Zr", "3f", 0.414, 0, 0], ["Zr", "3g", 0.7418, 0, 0.5], ["Pt", "1a", 0, 0, 0], ["As", "2d", "1/3", "2/3", 0.5]], "relaxed_in": "r²SCAN", "starting_structure": "a calculated one from the Open Quantum Materials Database"}, "values": {"mean_charges_e": {"Zr": 1.06, "Pt": -2.59, "As": -1.89}, "charges_of_unlike_sites_e": {"Zr1": 0.98, "Zr2": 1.14}, "mean_basin_volumes_Å3": {"Zr": 17.2, "Pt": 27.2, "As": 25.8}}, "ground_state": {"method": "r²SCAN", "program": "our DFT code", "energy_above_hull_meV_per_atom": 23, "magnetic_order": "none"}, "run_times": {"this_property": ["Our DFT code, r²SCAN single point with Bader charges (9 atoms, 686 k-points): 42 s on 4 vCPUs (AMD EPYC)."]}}